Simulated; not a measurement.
{"formula": "LiNiIrF6", "space_group": "P4_2nm", "property": "Bader charges", "method": {"name": "r²SCAN+U (U = 2.4 eV on Ni), with Bader's analysis of the density", "program": "our DFT code", "known_error": "In our tests on over 100 crystals, our DFT code's and VASP's mean charges of an element differed by 0.01 e in the median, and by about 0.3 e at most, in perchlorates, where our DFT code's match a calculation with all the electrons."}, "notes": ["A Bader charge is not an oxidation state: in a salt it's usually smaller, and in an alloy it also counts how the atoms share the space.", "Our own script averages the atoms' charges, and gives any maximum of the density on a bond between two like atoms of a non-metal or metalloid to those atoms.", "The values leave out spin–orbit coupling.", "The remaining notes are on the crystal's structure and ground state.", "In our tests on five chlorides and bromides, the gap in r²SCAN with a U was up to 1.5 eV too narrow. We have tested no fluoride, whose gap may be several eV too narrow.", "With spin–orbit coupling a gap in r²SCAN+U is usually too narrow, so it needn't be nearer the real one than the gap without.", "r²SCAN+U can choose the wrong magnetic order, or give one to a crystal that really has none."], "caution": "The crystal's structure or ground state is in some doubt; see the notes after the results.", "structure": {"cell": {"a": 4.649, "c": 9.297}, "sites": [["Li", "2a", 0, 0, 0], ["Ni", "2a", 0, 0, 0.3297], ["Ir", "2a", 0, 0, 0.6659], ["F", "4c", 0.1941, 0.1941, 0.498], ["F", "4c", 0.1946, 0.1946, 0.1645], ["F", "4c", 0.1953, 0.1953, 0.8332]], "relaxed_in": "r²SCAN+U (U = 2.4 eV on Ni)", "starting_structure": "a calculated one from the Alexandria database"}, "values": {"mean_charges_e": {"Li": 0.92, "Ni": 1.51, "Ir": 1.75, "F": -0.7}, "mean_basin_volumes_Å3": {"Li": 2.9, "Ni": 8.8, "Ir": 13.9, "F": 12.5}}, "ground_state": {"method": "r²SCAN+U", "program": "our DFT code", "energy_above_hull_meV_per_atom": 19, "magnetic_order": "antiferromagnetic"}, "notes_on_the_results": {"notes": ["The remaining notes are on the crystal's structure and ground state.", "The ground state's band edges weren't searched for again with spin–orbit coupling, so its gap with that may be too wide."]}, "run_times": {"this_property": ["Our DFT code, r²SCAN+U single point with Bader charges (36 atoms, 96 k-points, spin-polarised): 3.4 min on 16 vCPUs (Intel Xeon)."]}}